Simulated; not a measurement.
{"series": "Na on Nb's site in different crystals", "what_changes": "the host, in order of its band gap", "about": "These values are gathered from the members' own records, and the series may have further members that aren't given here. A pair of members is compared in the methods that have both. The methods disagree on it if two put it in opposite orders, each by more than any stated margin, and it's otherwise too close to tell if one is within that margin. Signs are counted likewise. A percentage is null where the mean size is within the margin. Agreement between methods doesn't show that they're right.", "quantities": [{"quantity": "the acceptor level, at which it turns negative, in eV above the valence-band top", "methods_and_checks": ["Each member is one guest atom in a supercell at one k-point, corrected for the cell's size, and usually by a larger cell in r²SCAN, which in narrow gaps has four. With VASP its structures were searched for in PBEsol and relaxed in r²SCAN, with rVV10 where that is named. The hybrids HSE06 and DD-RSH-CAM, in our DFT code, start mainly from those and from each other's, and r²SCAN's levels are set against HSE06's band edges, so the three aren't independent. Spin–orbit coupling is left out. Where an element has several sites, members may be on different ones. A value that isn't settled is left out, and the members' own records have further doubts. On 104 measured levels r²SCAN was 14% of the gap off on average, which passed our mark. It missed on 3d metals on a site and in Ge. On 105 measured levels HSE06 was 13% of the gap off on average, which passed our mark. It missed on 3d metals on a site, on interstitials and in Ge. On 98 measured levels DD-RSH-CAM was 16% of the gap off on average, which passed our mark. It missed on 3d metals on a site, on interstitials, in Ge, on single acceptors, on interstitial hydrogen and on 3d metals. The tests of the method as it's run here weren't blind: the calculation, and our rules for which values count, were refined after results on those cases had been seen, though nothing was fitted to them. In earlier blind tests against measurement, all three passed our mark on hydrogen and missed it on single donors, and r²SCAN passed it on 3d metals and missed it on single acceptors. A level in the gap is never negative, so the tally of signs says nothing here."], "members": [{"member": "Nb2O5 (C2/c)", "note": "It is (0/−4) in r²SCAN.", "r²SCAN": 1.77, "HSE06": 1.75, "DD-RSH-CAM": 2.12}, {"member": "LiNbO3 (R3c)", "note": "It is (0/−4) in each method.", "r²SCAN": 1.93, "HSE06": 2.05, "DD-RSH-CAM": 2.82}], "agreement": {"margin": 0.05, "all methods": {"on_each_member's_sign": {"agree": 2, "disagree": 0}, "on_each_pair's_order": {"agree": 1, "disagree": 0}}, "HSE06 against r²SCAN": {"on_each_member's_sign": {"agree": 2, "disagree": 0}, "on_each_pair's_order": {"agree": 1, "disagree": 0}, "mean_difference": 0.05, "mean_absolute_difference_as_percent_of_the_mean_size": 3.8, "mean_absolute_difference_in_changes_between_members_as_percent_of_their_mean_size": 87.5}, "DD-RSH-CAM against r²SCAN": {"on_each_member's_sign": {"agree": 2, "disagree": 0}, "on_each_pair's_order": {"agree": 1, "disagree": 0}, "mean_difference": 0.62, "mean_absolute_difference_as_percent_of_the_mean_size": 33.5, "mean_absolute_difference_in_changes_between_members_as_percent_of_their_mean_size": 337.5}}}, {"quantity": "formation energy from the elements at 0 K, with the Fermi level in mid-gap, in eV", "methods_and_checks": ["The guest comes from its element at 0 K, and any atom that it replaces returns to its own, so no compound limits their chemical potentials. The Fermi level is in the middle of HSE06's gap, and each method has its own lowest charge there. The elements have r²SCAN's structures and magnetic orders in each method, but for weak moments and moves worth under 0.05 eV, and any change that r²SCAN found in a larger supercell is added in each. Unless it's noted otherwise, the r²SCAN and rev-vdW-DF2 values are VASP's, shifted by our DFT code's difference from it on single points in r²SCAN. The HSE06 value comes from the same code and supercells as its levels, with no dispersion forces. The rev-vdW-DF2 value comes from single points in VASP on r²SCAN's structures and spins, at each charge within 0.5 eV of the lowest in r²SCAN. HSE06's and rev-vdW-DF2's formation energies haven't been checked against measurements."], "members": [{"member": "Nb2O5 (C2/c)", "note": "The shift of VASP's values is 0.24 eV upwards.", "r²SCAN": 9.04, "rev-vdW-DF2": 8.5}, {"member": "LiNbO3 (R3c)", "note": "The shift of VASP's values is 0.51 eV upwards.", "r²SCAN": 8.77, "rev-vdW-DF2": 8.32}], "agreement": {"margin": 0.1, "rev-vdW-DF2 against r²SCAN": {"on_each_member's_sign": {"agree": 2, "disagree": 0}, "on_each_pair's_order": {"agree": 1, "disagree": 0}, "mean_difference": -0.495, "mean_absolute_difference_as_percent_of_the_mean_size": 5.6, "mean_absolute_difference_in_changes_between_members_as_percent_of_their_mean_size": 33.3}}}]}